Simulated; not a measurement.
{"series": "Hf(CH3NCH2)*, on the clean faces of conductors", "what_changes": "the face", "about": "These values are gathered from the members' own records, and the series may have further members that aren't given here. A pair of members is compared in the methods that have both. The methods disagree on it if two put it in opposite orders, each by more than any stated margin, and it's otherwise too close to tell if one is within that margin. Signs are counted likewise. A percentage is null where the mean size is within the margin. Agreement between methods doesn't show that they're right.", "quantities": [{"quantity": "the energy of Hf(solid) + 2 CH4(g) + NH3(g) → Hf(CH3NCH2)* + 3 H2(g), in eV", "methods_and_checks": ["Plane-wave PAW DFT. rev-vdW-DF2 made the structures and vibrations, from starts that learned potentials proposed, and r²SCAN+rVV10, optB88-vdW and RPBE are single points on those structures. optB88-vdW is close kin to rev-vdW-DF2, so their agreement shows little, and RPBE has no dispersion, so it binds large fragments too weakly. A star marks what is adsorbed. Each fragment is alone in its cell on a clean face, where a film that grows is crowded and rough. Energies are electronic, with no zero-point energy unless they say so. Against 9 binding energies of H, O and small molecules on Ru, Rh and Ir, derived from measurements, the mean absolute error was 0.33 eV (29% of the mean size) in rev-vdW-DF2, 0.49 (43%) in r²SCAN+rVV10, 0.33 (29%) in optB88-vdW and 0.29 (25%) in RPBE. In rev-vdW-DF2, all of them were too strong. RPBE's error is mostly that of NH₃ and two alkanes, which it binds too weakly or not at all. In rev-vdW-DF2, 7 differences between them of over 0.2 eV (0.61 on average) were 25% off, and 100% had the right sign. So rev-vdW-DF2 missed our pass mark (0.2 eV and 25%, with differences under 50% off and 85% right in sign). Trends between faces are barely tested. No measured case had a halogen, a precursor or a large ligand, or was on Mo or a compound. In all 26 whole reactions that were checked against tabulated enthalpies (of metal halides, carbonyls and RuO₄), all four methods put the way from the gaseous precursor to the film too far uphill, by a mean 1.6 to 1.9 eV a molecule (47% to 57% of the mean size). Their spread doesn't show this error, and how it's shared among the steps is unknown."], "members": [{"member": "HfN(100)", "rev-vdW-DF2": 2.2, "r²SCAN+rVV10": 2.29, "optB88-vdW": 1.99, "RPBE": 3.48}, {"member": "HfSi(210)", "rev-vdW-DF2": 1.83, "r²SCAN+rVV10": 2.12, "optB88-vdW": 1.79, "RPBE": 2.68}], "agreement": {"margin": 0.05, "all methods but RPBE": {"on_each_member's_sign": {"agree": 2, "disagree": 0}, "on_each_pair's_order": {"agree": 1, "disagree": 0}}, "all methods": {"on_each_member's_sign": {"agree": 2, "disagree": 0}, "on_each_pair's_order": {"agree": 1, "disagree": 0}}, "r²SCAN+rVV10 against rev-vdW-DF2": {"on_each_member's_sign": {"agree": 2, "disagree": 0}, "on_each_pair's_order": {"agree": 1, "disagree": 0}, "mean_difference": 0.19, "mean_absolute_difference_as_percent_of_the_mean_size": 9.4, "mean_absolute_difference_in_changes_between_members_as_percent_of_their_mean_size": 54.1}, "optB88-vdW against rev-vdW-DF2": {"on_each_member's_sign": {"agree": 2, "disagree": 0}, "on_each_pair's_order": {"agree": 1, "disagree": 0}, "mean_difference": -0.125, "mean_absolute_difference_as_percent_of_the_mean_size": 6.2, "mean_absolute_difference_in_changes_between_members_as_percent_of_their_mean_size": 45.9}, "RPBE against rev-vdW-DF2": {"on_each_member's_sign": {"agree": 2, "disagree": 0}, "on_each_pair's_order": {"agree": 1, "disagree": 0}, "mean_difference": 1.06, "mean_absolute_difference_as_percent_of_the_mean_size": 52.9, "mean_absolute_difference_in_changes_between_members_as_percent_of_their_mean_size": 116.2}}}]}